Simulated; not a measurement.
{"series": "Wet etching of Si(OSiH₃)(NH₂)₂–NHSiH₃, with 3 further water molecules", "what_changes": "the etchant", "about": "These values are gathered from the members' own records, and the series may have further members that aren't given here. A pair of members is compared in the methods that have both. The methods disagree on it if two put it in opposite orders, each by more than any stated margin, and it's otherwise too close to tell if one is within that margin. Signs are counted likewise. A percentage is null where the mean size is within the margin. Agreement between methods doesn't show that they're right.", "quantities": [{"quantity": "the free-energy barrier at 25 °C, in kJ/mol, as the largest rise from the separate reactants, their complex or an intermediate", "methods_and_checks": ["Each cluster is a free molecule, whose name gives the bond that breaks after a dash, or as atoms 1 and 2 of its SMILES, and one step's rate isn't a film's etch rate. The functionals' values are def2-TZVPD single points by PySCF 2.15.1, in SMD water unless another continuum is named, on B3LYP-D4's structures, which a learned potential proposed, and with B3LYP-D4's vibrations. Any CCSD(T) is Psi4 1.11's DLPNO, with MP2's correction to the basis limit and ωB97M-V's solvation. The separate reactants are the cluster alone, and the etchant with its waters, each at 1 mol/L but for water, which is pure. Every method's barrier is along the path whose top is the lowest found by ωB97M-V, though it may start from a minimum beside that path, and every method's highest free energy is on that same path, which needn't be the lowest by the other methods. These calculations missed their check against measurements. ωB97M-V's barriers are 13 kJ/mol (17%) off on average for molecules in water, and order 49 of 53 clearly different pairs rightly, but its differences are about as far off as the measured ones are large. Against films' etch rates it's 27 kJ/mol (30%) off for Si, Ge and their compounds, and 44 (54%) too low for metals' oxides. It orders only 24 of 35 clear pairs of films rightly, and wrongly makes nitride faster than silica in dilute HF, and Ge slower than Si in H₂O₂.", {"for": ["OH⁻", "H₃O⁺ (hydrolysis)", "water, helped by H₃PO₄", "water, helped by NH₃", "OH⁻ with N(CH₃)₄⁺"], "about": "Water's own path also runs in such a bath, so a barrier above water's doesn't mean that this etchant slows the step."}, {"for": ["two HF", "HF with H₃O⁺", "F⁻ with NH₄⁺", "HF₂⁻ with NH₄⁺", "HF with HCl", "H₃PO₄ with H₃O⁺", "OH⁻ with N(CH₃)₄⁺"], "about": "The etchant's parts start together, and the cost of bringing them together from a dilute bath is left out."}]}, {"quantity": "the path's highest free energy above the separate reactants at 25 °C, in kJ/mol", "methods_and_checks": ["Each cluster is a free molecule, whose name gives the bond that breaks after a dash, or as atoms 1 and 2 of its SMILES, and one step's rate isn't a film's etch rate. The functionals' values are def2-TZVPD single points by PySCF 2.15.1, in SMD water unless another continuum is named, on B3LYP-D4's structures, which a learned potential proposed, and with B3LYP-D4's vibrations. Any CCSD(T) is Psi4 1.11's DLPNO, with MP2's correction to the basis limit and ωB97M-V's solvation. The separate reactants are the cluster alone, and the etchant with its waters, each at 1 mol/L but for water, which is pure. Every method's barrier is along the path whose top is the lowest found by ωB97M-V, though it may start from a minimum beside that path, and every method's highest free energy is on that same path, which needn't be the lowest by the other methods. These calculations missed their check against measurements. ωB97M-V's barriers are 13 kJ/mol (17%) off on average for molecules in water, and order 49 of 53 clearly different pairs rightly, but its differences are about as far off as the measured ones are large. Against films' etch rates it's 27 kJ/mol (30%) off for Si, Ge and their compounds, and 44 (54%) too low for metals' oxides. It orders only 24 of 35 clear pairs of films rightly, and wrongly makes nitride faster than silica in dilute HF, and Ge slower than Si in H₂O₂.", {"for": ["OH⁻", "H₃O⁺ (hydrolysis)", "water, helped by H₃PO₄", "water, helped by NH₃", "OH⁻ with N(CH₃)₄⁺"], "about": "Water's own path also runs in such a bath, so a barrier above water's doesn't mean that this etchant slows the step."}, {"for": ["two HF", "HF with H₃O⁺", "F⁻ with NH₄⁺", "HF₂⁻ with NH₄⁺", "HF with HCl", "H₃PO₄ with H₃O⁺", "OH⁻ with N(CH₃)₄⁺"], "about": "The etchant's parts start together, and the cost of bringing them together from a dilute bath is left out."}], "members": [{"member": "water", "ωB97M-V": 83.7, "PBE0-D3(BJ)": 74.7, "r²SCAN-D4": 69.4, "LC-ωPBE-D3(BJ)": 79.4, "ωB97M-V in C-PCM": 86.5}, {"member": "OH⁻", "ωB97M-V": 55.3, "PBE0-D3(BJ)": 57.8, "r²SCAN-D4": 51.4, "LC-ωPBE-D3(BJ)": 61.7}, {"member": "H₃O⁺ (hydrolysis)", "ωB97M-V": 7.4, "PBE0-D3(BJ)": 9.2, "r²SCAN-D4": 7.8, "LC-ωPBE-D3(BJ)": 8.7, "ωB97M-V in C-PCM": 5.4}, {"member": "HF", "ωB97M-V": 26.6, "PBE0-D3(BJ)": 24.5, "r²SCAN-D4": 15.3, "LC-ωPBE-D3(BJ)": 22.1, "ωB97M-V in C-PCM": 32.5}, {"member": "F⁻", "ωB97M-V": 75.7, "PBE0-D3(BJ)": 78.1, "r²SCAN-D4": 68.2, "LC-ωPBE-D3(BJ)": 85.3, "ωB97M-V in C-PCM": 78.7}, {"member": "HF₂⁻", "ωB97M-V": 61.7, "PBE0-D3(BJ)": 56.8, "r²SCAN-D4": 45.4, "LC-ωPBE-D3(BJ)": 61.3, "ωB97M-V in C-PCM": 67.4}, {"member": "two HF", "ωB97M-V": 5.5, "PBE0-D3(BJ)": 9.5, "r²SCAN-D4": 6.6, "LC-ωPBE-D3(BJ)": 4.7, "ωB97M-V in C-PCM": 12.1}, {"member": "H₂F₃⁻", "ωB97M-V": 27.5, "PBE0-D3(BJ)": 31.3, "r²SCAN-D4": 22.4, "LC-ωPBE-D3(BJ)": 31.0, "ωB97M-V in C-PCM": 45.3}, {"member": "HF with H₃O⁺", "ωB97M-V": -4.2, "PBE0-D3(BJ)": -4.5, "r²SCAN-D4": -6.8, "LC-ωPBE-D3(BJ)": -2.6, "ωB97M-V in C-PCM": -7.5}, {"member": "F⁻ with NH₄⁺", "ωB97M-V": 57.4, "PBE0-D3(BJ)": 53.6, "r²SCAN-D4": 50.5, "LC-ωPBE-D3(BJ)": 58.9, "ωB97M-V in C-PCM": 59.4}, {"member": "HF₂⁻ with NH₄⁺", "ωB97M-V": 26.5, "PBE0-D3(BJ)": 24.8, "r²SCAN-D4": 18.9, "LC-ωPBE-D3(BJ)": 22.2, "ωB97M-V in C-PCM": 43.4}, {"member": "HF with HCl", "ωB97M-V": -12.2, "PBE0-D3(BJ)": -6.9, "r²SCAN-D4": -10.8, "LC-ωPBE-D3(BJ)": -9.4, "ωB97M-V in C-PCM": -11.8}, {"member": "H₃PO₄", "ωB97M-V": 12.0, "PBE0-D3(BJ)": 6.3, "r²SCAN-D4": 5.2, "LC-ωPBE-D3(BJ)": 6.6, "ωB97M-V in C-PCM": 18.8}, {"member": "H₂PO₄⁻", "ωB97M-V": 33.0, "PBE0-D3(BJ)": 28.3, "r²SCAN-D4": 24.6, "LC-ωPBE-D3(BJ)": 28.0, "ωB97M-V in C-PCM": 42.7}, {"member": "H₃PO₄ with H₃O⁺", "ωB97M-V": 0.1, "PBE0-D3(BJ)": -7.9, "r²SCAN-D4": -5.7, "LC-ωPBE-D3(BJ)": -4.7, "ωB97M-V in C-PCM": 10.0}, {"member": "water, helped by H₃PO₄", "ωB97M-V": 12.6, "PBE0-D3(BJ)": 6.1, "r²SCAN-D4": 7.2, "LC-ωPBE-D3(BJ)": 10.3, "ωB97M-V in C-PCM": 29.2}, {"member": "water, helped by NH₃", "ωB97M-V": 50.3, "PBE0-D3(BJ)": 48.4, "r²SCAN-D4": 46.0, "LC-ωPBE-D3(BJ)": 49.6, "ωB97M-V in C-PCM": 60.3}, {"member": "OH⁻ with N(CH₃)₄⁺", "ωB97M-V": 49.3, "r²SCAN-D4": 50.0, "LC-ωPBE-D3(BJ)": 56.6, "ωB97M-V in C-PCM": 56.6}, {"member": "HO₂⁻, keeping its O–O bond", "ωB97M-V": 58.5, "PBE0-D3(BJ)": 58.4, "r²SCAN-D4": 49.4, "LC-ωPBE-D3(BJ)": 66.2, "ωB97M-V in C-PCM": 62.6}]}, {"quantity": "the free energy of the whole reaction with the neutral reagent, between separate molecules with no explicit water at 25 °C, in kJ/mol", "methods_and_checks": ["Each cluster is a free molecule, whose name gives the bond that breaks after a dash, or as atoms 1 and 2 of its SMILES, and one step's rate isn't a film's etch rate. The functionals' values are def2-TZVPD single points by PySCF 2.15.1, in SMD water unless another continuum is named, on B3LYP-D4's structures, which a learned potential proposed, and with B3LYP-D4's vibrations. Any CCSD(T) is Psi4 1.11's DLPNO, with MP2's correction to the basis limit and ωB97M-V's solvation. The separate reactants are the cluster alone, and the etchant with its waters, each at 1 mol/L but for water, which is pure.", "Against eight measured equilibria, ωB97M-V's net reactions are 28 kJ/mol (109%) too favourable for the four in which HF replaces a borate's OH, and 6 (47%) off on average for the rest.", {"for": ["HF"], "about": "Against the NBS tables (Wagman et al., J. Phys. Chem. Ref. Data 11, Suppl. 2, 1982), ωB97M-V in SMD hydrates a lone HF 14 kJ/mol (43%) too weakly, and a water 4 kJ/mol (16%) too strongly, which by itself makes the side with HF too high."}], "members": [{"member": "water", "ωB97M-V": -36.8, "PBE0-D3(BJ)": -33.4, "r²SCAN-D4": -39.3, "LC-ωPBE-D3(BJ)": -31.8, "CCSD(T)": -35.8, "ωB97M-V in C-PCM": -39.9}, {"member": "HF", "ωB97M-V": -80.5, "PBE0-D3(BJ)": -75.7, "r²SCAN-D4": -84.8, "LC-ωPBE-D3(BJ)": -74.9, "CCSD(T)": -79.5, "ωB97M-V in C-PCM": -81.0}, {"member": "H₃PO₄", "note": "The form of N[Si](N)(O[SiH3])OP(=O)(O)O that is used has NH₃(Si) and O(P) in place of the named form's NH₂(Si) and OH(P), since none was found that is clearly lower by ωB97M-V.", "ωB97M-V": -57.2, "PBE0-D3(BJ)": -58.7, "r²SCAN-D4": -62.4, "LC-ωPBE-D3(BJ)": -60.3, "CCSD(T)": -57.2, "ωB97M-V in C-PCM": -49.7}], "agreement": {"margin": 4.0, "all methods": {"on_each_member's_sign": {"agree": 3, "disagree": 0}, "on_each_pair's_order": {"agree": 3, "disagree": 0}}, "PBE0-D3(BJ) against ωB97M-V": {"on_each_member's_sign": {"agree": 3, "disagree": 0}, "on_each_pair's_order": {"agree": 3, "disagree": 0}, "mean_difference": 2.23, "mean_absolute_difference_as_percent_of_the_mean_size": 5.6, "mean_absolute_difference_in_changes_between_members_as_percent_of_their_mean_size": 14.4}, "r²SCAN-D4 against ωB97M-V": {"on_each_member's_sign": {"agree": 3, "disagree": 0}, "on_each_pair's_order": {"agree": 3, "disagree": 0}, "mean_difference": -4.0, "mean_absolute_difference_as_percent_of_the_mean_size": 6.9, "mean_absolute_difference_in_changes_between_members_as_percent_of_their_mean_size": 6.2}, "LC-ωPBE-D3(BJ) against ωB97M-V": {"on_each_member's_sign": {"agree": 3, "disagree": 0}, "on_each_pair's_order": {"agree": 3, "disagree": 0}, "mean_difference": 2.5, "mean_absolute_difference_as_percent_of_the_mean_size": 7.9, "mean_absolute_difference_in_changes_between_members_as_percent_of_their_mean_size": 19.9}, "CCSD(T) against ωB97M-V": {"on_each_member's_sign": {"agree": 3, "disagree": 0}, "on_each_pair's_order": {"agree": 3, "disagree": 0}, "mean_difference": 0.667, "mean_absolute_difference_as_percent_of_the_mean_size": 1.1, "mean_absolute_difference_in_changes_between_members_as_percent_of_their_mean_size": 2.3}, "ωB97M-V in C-PCM against ωB97M-V": {"on_each_member's_sign": {"agree": 3, "disagree": 0}, "on_each_pair's_order": {"agree": 3, "disagree": 0}, "mean_difference": 1.3, "mean_absolute_difference_as_percent_of_the_mean_size": 6.4, "mean_absolute_difference_in_changes_between_members_as_percent_of_their_mean_size": 24.3}}}]}